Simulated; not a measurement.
{"property": "core-level binding energies and their shifts (XPS)", "surface": "bare rutile TiO₂(110)", "species": "The face's own top atoms, with nothing added.", "structure_from": "r²SCAN+rVV10 in our DFT code relaxed it.", "series": ["Core levels of the bare (110) faces of rutile oxides, changing the metal", "Core levels of bare TiO₂ and SrTiO₃, changing the form and face", "Core levels of rutile TiO₂(110), changing how the surface is ended"], "slab": "The slab was cut from the bulk crystal, with 3 trilayers, of which the lowest is held. Its back has split water, which stands in for the crystal below. Here its cell has 78 O, 12 H and 36 Ti in all, on 1.15 nm². Binding on this face swings with the number of layers. On the bare slab, split water is bound about 0.1 eV (8%) more strongly than the mean for six and seven layers, and NH₃ within 2% of it. The slab's highest filled level lies in its lower half, about 0.3 eV inside the upper half's gap.", "definition": "A binding energy is the energy that takes one electron out of that atom's core shell, with the other electrons relaxed and the nuclei held, as in the main line of an X-ray photoelectron spectrum (XPS). It counts from the clean face's vacuum level, with the substrate's own lines held where they are on the clean face, as spectra are aligned in practice. A measured spectrum counts from the sample's Fermi level, and so lies several eV lower, so it's the distances between the lines here, the substrate's included, that compare with one. A shift is this line less the other, so that a positive one is a higher binding energy. Its initial-state part is the change in the depth of the shell's Kohn–Sham level without a hole, and its final-state part is the rest, which is negative where the hole is better screened. Satellites, multiplets and vibrations are left out.", "method": "Plane-wave PAW DFT in VASP 6.6.1, in r²SCAN, HSE06 and PBEsol, all on that one structure, with a cutoff of 450 eV, real-space projectors, Gaussian smearing of 0.05 eV, a shifted 2×2 mesh, and the Coulomb kernel cut off across the vacuum. The PAW files are O, H and Ti_sv. Each energy is the difference of two self-consistent total energies, with and without the hole (ΔSCF). The hole is spherical and has no spin, and the rest of the core is frozen. The runs have no spin. The electron leaves the slab. Our own classical correction turns the thin slab, with a hole in every cell, into a thick solid with one hole. It treats the hole as a charge in a layered dielectric (after Komsa and Pasquarello, Phys. Rev. Lett. 110, 095505, 2013), whose permittivity is the slab's own answer to a field in r²SCAN. With a hole the bands' fillings are held, with few or no empty bands, so VASP's warnings of too few bands and of their order are expected. The energy is minimised until a step gains under 3 meV, or for at most 16 steps (twice, if those still gain over 30), in PBEsol from the ground state's orbitals, and then in each other functional from the last one's. That aims at the state which grows out of the ground state, though where the hole pulls an empty level down, electrons can drift into it. HSE06 took one point of that mesh, plus r²SCAN's change from there to the whole mesh. Charges are Bader's, from critic2, and count the hole's own. They're only a rough guide to a shift, since a hole makes its atom's basin swell, and the border between two atoms of one element moves easily. A bond here is a distance within about 0.4 Å of the sum of two covalent radii.", "scale": "The calculation gives only differences, so each functional is made to match one measured line of each element, which no shift depends on: O 1s at 539.9 eV in H2O gas (as given by Ozaki et al., 2016); Ti 2p3/2 at 453.8 eV from the Fermi level in titanium (as given by the X-Ray Data Booklet), with HSE06 made to match r²SCAN on TiCl4 gas instead. ", "known_errors": "Our lab check was on OH, water and small molecules on oxides, half of them on TiO₂. r²SCAN missed 14 measured shifts between two lines of one element in one sample by 0.30 eV on average, or 11% of their mean size (HSE06 by 0.31 eV and PBEsol by 0.29 eV), and by 1.1 at most, and had the right sign in 14 of the 14 of 0.2 eV or more. It missed 4 distances between lines of unlike elements by 0.34 eV on average, or 0.16% (HSE06 by 0.26 eV and PBEsol by 0.53 eV), and by 0.5 at most. That met our own marks. A transition metal's own line in a compound is less sure: r²SCAN missed 6 measured shifts of Ti, Cr, Fe and Co between gases by 0.45 eV on average, or 18% (HSE06 by 0.30 eV). The scale of Ti is set in a metallic crystal, and carries over to other materials less well. On such scales r²SCAN's binding energies of gases were off from measurements by -0.1 to +0.1 eV for Sn, -1.2 to -0.3 eV for Ti, -1.1 to -0.3 eV for Cr, +0.3 to +0.4 eV for Fe and +0.2 to +0.9 eV for Co (at most 0.3%), and no other element was tested. A distance between such a line and another element's has that error too, and shifts between like compounds should be surer. On the molecules by which we chose the PAW files, r²SCAN's shifts differed on average from those of all-electron PySCF, whose whole core relaxes, by 0.03 eV for O (2%; 8 molecules; 0.05 eV in the final-state part alone) and 0.09 eV for Ti (3%; 3 molecules; 0.10 eV in the final-state part alone). In tests on a few insulators and semiconductors, a line moved by 0.03 eV on average and 0.16 at most with the holes twice as far apart, at the same coverage (21 holes, in PBEsol); by 0.03 eV on average and 0.10 at most with a thicker slab (9 holes, in PBEsol); by 0.01 eV on average and 0.08 at most with a finer k-mesh (15 holes, in PBEsol); by 0.03 eV on average and 0.13 at most with a cutoff of 600 eV and exact projectors (9 holes, in r²SCAN). Between our thin slabs of one compound, the distance of the substrate's own lines from each other varies by up to about 0.4 eV (0.7 in SrTiO₃). A line also depends on its structure: bonds 0.02 Å shorter moved one molecule's Hf 4f by 0.22 eV.", "substrate": {"about": "Its own lines are of a hole on one atom near the clean slab's middle, which is only 4 Å under its outermost atoms, moved by their initial-state shifts to the mean of that element's atoms there.", "binding_energy_eV": {"Ti 2p3/2": {"r²SCAN": 463.75, "HSE06": 464.07, "PBEsol": 463.3}, "O 1s": {"r²SCAN": 536.06, "HSE06": 536.14, "PBEsol": 536.12}}, "standard_deviation_of_those_atoms'_levels_in_r²SCAN_eV": {"Ti": 0.2, "O": 0.26}, "electronic_permittivity_in_the_slab's_middle_in_r²SCAN": 6.1}, "lines": [{"line": "O 1s", "atom": "O1", "which_is": "O bonded to 2 Ti", "atoms_like_it_with_itself": 6, "bond_lengths_ang": {"Ti": [1.82, 1.82]}, "height_over_the_clean_face's_outermost_heavy_atom_ang": 0.0, "binding_energy_eV": {"r²SCAN": 535.33, "HSE06": 535.37, "PBEsol": 535.47}, "shifts": [{"from": "the substrate's own line", "eV": {"r²SCAN": -0.72, "HSE06": -0.77, "PBEsol": -0.65}, "initial-state_part_in_r²SCAN_eV": -0.78, "final-state_part_in_r²SCAN_eV": 0.06}], "in_r²SCAN": {"bader_charge_without_and_with_the_hole_e": [-1.02, -0.67], "correction_for_the_hole's_images_already_included_eV": 2.51}}, {"line": "Ti 2p3/2", "atom": "Ti2", "which_is": "Ti bonded to 6 O", "atoms_like_it_with_itself": 6, "bond_lengths_ang": {"O": [1.82, 1.82, 2.02, 2.02, 2.09, 2.09]}, "height_over_the_clean_face's_outermost_heavy_atom_ang": -1.1, "binding_energy_eV": {"r²SCAN": 463.2, "HSE06": 463.44, "PBEsol": 462.82}, "shifts": [{"from": "the substrate's own line", "eV": {"r²SCAN": -0.54, "HSE06": -0.63, "PBEsol": -0.48}, "initial-state_part_in_r²SCAN_eV": -0.75, "final-state_part_in_r²SCAN_eV": 0.21}], "in_r²SCAN": {"bader_charge_without_and_with_the_hole_e": [2.29, 2.1], "correction_for_the_hole's_images_already_included_eV": 2.45}}, {"line": "O 1s", "atom": "O3", "which_is": "O bonded to 3 Ti", "atoms_like_it_with_itself": 12, "bond_lengths_ang": {"Ti": [1.94, 1.94, 2.02]}, "height_over_the_clean_face's_outermost_heavy_atom_ang": -1.1, "binding_energy_eV": {"r²SCAN": 536.12, "HSE06": 536.21, "PBEsol": 536.17}, "shifts": [{"from": "the substrate's own line", "eV": {"r²SCAN": 0.06, "HSE06": 0.07, "PBEsol": 0.05}, "initial-state_part_in_r²SCAN_eV": -0.13, "final-state_part_in_r²SCAN_eV": 0.19}], "in_r²SCAN": {"bader_charge_without_and_with_the_hole_e": [-1.19, -0.76], "correction_for_the_hole's_images_already_included_eV": 2.43}}, {"line": "Ti 2p3/2", "atom": "Ti4", "which_is": "Ti bonded to 5 O", "atoms_like_it_with_itself": 6, "bond_lengths_ang": {"O": [1.8, 1.94, 1.94, 1.94, 1.94]}, "height_over_the_clean_face's_outermost_heavy_atom_ang": -1.4, "doubt": "Its energy was slow to settle, probably as electrons drifted into a level that the hole pulls down. So every functional's value may include some or all of that transfer, and a measured line may be split, or lie higher. ", "binding_energy_eV": {"r²SCAN": 463.79, "HSE06": 464.11, "PBEsol": 463.35}, "shifts": [{"from": "the substrate's own line", "eV": {"r²SCAN": 0.05, "HSE06": 0.04, "PBEsol": 0.05}, "initial-state_part_in_r²SCAN_eV": -0.08, "final-state_part_in_r²SCAN_eV": 0.13}], "in_r²SCAN": {"bader_charge_without_and_with_the_hole_e": [2.29, 2.08], "correction_for_the_hole's_images_already_included_eV": 2.37}}, {"line": "O 1s", "atom": "O5", "which_is": "O bonded to 3 Ti", "atoms_like_it_with_itself": 6, "bond_lengths_ang": {"Ti": [1.84, 2.09, 2.1]}, "height_over_the_clean_face's_outermost_heavy_atom_ang": -2.5, "binding_energy_eV": {"r²SCAN": 535.43, "HSE06": 535.48, "PBEsol": 535.52}, "shifts": [{"from": "the substrate's own line", "eV": {"r²SCAN": -0.63, "HSE06": -0.66, "PBEsol": -0.6}, "initial-state_part_in_r²SCAN_eV": -0.6, "final-state_part_in_r²SCAN_eV": -0.03}], "in_r²SCAN": {"bader_charge_without_and_with_the_hole_e": [-1.18, -0.77], "correction_for_the_hole's_images_already_included_eV": 2.33}}], "agreement_of_the_functionals": {"shifts_whose_sign_they_agree_on": 3, "shifts_whose_sign_they_disagree_on": 0, "other_shifts_within_0.1_eV_of_zero_in_one_or_more": 2, "their_mean_span": "0.07 eV, or 18% of the shifts' mean size"}, "structure": {"about": "In Å, with z along the outward normal. The atoms with lines are numbered, and the slab's nearest atoms follow.", "cell_ang": [[10.972, 0.0, 0.0], [3.312, 10.46, 0.0], [0.0, 0.0, 21.0]], "atoms": ["O1 0.00 0.00 0.00", "Ti2 1.19 0.87 -1.06", "O3 0.00 2.50 -1.12", "Ti4 1.92 -2.62 -1.44", "O5 0.00 -0.01 -2.55", "O 1.91 -2.61 -3.23", "Ti -1.19 -0.87 -1.06", "O 2.38 1.74 0.00", "Ti 0.01 -0.02 -4.39", "Ti 0.47 4.36 -1.44", "Ti -1.91 2.62 -1.44", "O 0.01 -2.51 -1.11", "O 2.39 -0.76 -1.11", "O 1.45 -4.47 -1.12", "O 3.83 -2.73 -1.12", "O 2.38 1.74 -2.55", "O -1.44 4.47 -1.11", "O -2.38 0.76 -1.12", "O -1.95 0.17 -4.51", "O 0.43 1.91 -4.51", "O -0.43 -1.91 -4.53", "O 1.95 -0.17 -4.53", "O 0.46 4.36 -3.23", "O -1.92 2.62 -3.23", "O -2.38 -1.75 -2.55", "Ti -0.46 -4.36 -1.44", "Ti 4.30 -0.87 -1.44", "Ti 3.57 2.61 -1.06", "O 2.38 4.25 -1.12"]}, "run_times": ["the ground state of a slab in VASP, in PBEsol and then r²SCAN, with its answer to a field (126 atoms): 1,689 s on 16 vCPUs (AMD EPYC).", "the ground state of a slab in VASP, in PBEsol and then r²SCAN and then HSE06 (126 atoms): 6,488 s on 16 vCPUs (AMD EPYC).", "a core hole of a slab in VASP, in PBEsol and then r²SCAN, 7 runs (126 atoms): 569 to 901 s each on 16 vCPUs (AMD EPYC, Intel Xeon).", "a core hole of a slab in VASP, in PBEsol and then r²SCAN and then HSE06, 7 runs (126 atoms): 1,876 to 3,103 s each on 16 vCPUs (AMD EPYC, Intel Xeon)."]}